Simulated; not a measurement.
{"formula": "Na2PdH4", "space_group": "I4/mmm", "property": "band gap", "method": {"name": "HSE06, without phonons or spin–orbit coupling, but for the values that name the coupling", "program": "our DFT code", "known_error": "In our tests on nine compounds of Pd, Pt or Ir without moments, none an oxide, fluoride or chloride, HSE06 missed the measured gap by 0.3 eV on average, either way."}, "notes": ["Coordinates of k are in the reciprocal axes of the conventional cell."], "structure": {"cell": {"a": 5.274, "c": 6.511}, "sites": [["Na", "4d", 0, 0.5, 0.25], ["Pd", "2a", 0, 0, 0], ["H", "8h", 0.22, 0.22, 0]], "relaxed_in": "r²SCAN", "starting_structure": "a calculated one from the Materials Project"}, "values": {"band_gap_eV": 3.47, "gap_type": "direct", "valence_top_at": "zone-boundary point k = (0, 0, 1)", "conduction_bottom_at": "zone-boundary point k = (0, 0, 1)", "least_direct_gap_eV": 3.47, "band_gap_with_spin_orbit_eV": 3.44}, "ground_state": {"method": "r²SCAN", "program": "our DFT code", "energy_above_hull_meV_per_atom": 0, "band_gap_eV": 2.53, "magnetic_order": "none"}, "repeats": [{"of": "relaxation and ground state", "report": ["VASP relaxed Na₂PdH₄ again in r²SCAN, from our DFT code's structure but with its own starting spins, with VASP's own PAW files and energies of the elements. Our DFT code's values are in brackets.", "It has space group I4/mmm, with a = 5.260 Å (5.274 Å), c = 6.504 Å (6.511 Å), and no atom shifted by more than 0.005 Å within the cell.", "Formation energy: −0.322 eV per atom (−0.315).", "Volume: 12.86 Å³ per atom (12.93).", "Gap in HSE06: 3.45 eV (3.47).", "Gap in r²SCAN: 2.52 eV (2.53).", "For the gap, VASP ran HSE06 on a coarse k-mesh. Its gap is corrected by the change in our DFT code's from that mesh to the ground state's, which is under 0.01 eV."], "run_times": {"this_calculation": ["The learned potential PET-OMat, finite-difference Hessian to precondition DFT's relaxation (7 atoms): 7 s on 4 vCPUs (AMD EPYC).", "Our DFT code, HSE06 single point with band energies (7 atoms, 3×3×3 k-mesh, bands at 1 k-point): 3 s on 16 vCPUs (AMD EPYC)."]}}, {"of": "a study of the band edges with spin–orbit coupling", "report": ["VASP calculated the crystal again in r²SCAN with spin–orbit coupling, self-consistently and with no atom moved. VASP's levels were taken at the k-points of our DFT code's edges. The bands without the coupling are our DFT code's.", "Band gap with the coupling: 2.50 eV, indirect, from the zone-boundary point k = (0, 0, 1) to the zone-boundary point k = (0.5, 0.5, 0.5). Here k is in the reciprocal axes of the conventional cell.", "Without the coupling, neither edge is a threefold level that lies clear of the other bands, so no split-off energy is given.", "The crystal has an inversion, which with time reversal keeps every level twofold, so no band's spins are split."]}], "notes_on_the_results": {"notes": ["The gap with spin–orbit coupling is HSE06's, less the 0.03 eV that the coupling takes from the gap in r²SCAN on this structure."]}, "run_times": {"this_property": ["Our DFT code, HSE06 single point with band energies (7 atoms, 5×5×5 k-mesh, bands at 4 k-points): 9 s on 16 vCPUs (AMD EPYC).", "Our DFT code, r²SCAN+SOC single point with band energies (7 atoms, 5×5×5 k-mesh, with a search for the band edges over many further k-points): 3 s on 16 vCPUs (AMD EPYC).", "Together these used 3.2 vCPU-minutes.", "Of these, the runs added for a study of the band edges with spin–orbit coupling (methods run: r²SCAN+SOC) used 48 vCPU-seconds.", "A calculation may also rest on runs that weren't added for it."]}}